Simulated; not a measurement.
{"material": "amorphous SiO₂/largely crystalline HfO₂ with an oxide layer of 75% Th and 25% B", "family": "dipole layers between amorphous silica and largely crystalline hafnia", "design": {"dopant": "B", "codopant": "Th", "share": 75}, "added_cations_1e14_per_cm2": {"B": 1.81, "Th": 5.44}, "method": "Learned potentials made this structure. NEP89 quenched the two films, and PET-MAD relaxed them, and then, with every mass set to 25 u, melted the middle of the stack at 5000 K, held it at 3200 K for 4.5 ps, cooled it to 1400 K in 9 ps and then to 100 K, and relaxed it. r²SCAN at 500 eV (PAW, Γ point, dipole correction) then relaxed it for up to 12 steps, towards 0.12 eV/Å. Atoms tagged 0 stayed where the potentials put them, and those tagged 2 moved as one body. The undoped stacks' and crystalline oxides' values were calculated beforehand in the DFT code, with the same PAW files. A threshold shift is the vacuum step of a blank, which is the same stack with a layer of HfO₂, less this stack's.", "check_against_measurements": "This method missed its check: for six elements, differences between mean shifts were 0.32 V off, where 0.25 was allowed and predicting no change gives 0.44. That supports a large change's direction, and not its size. The other quantities are unchecked. No measured shift was compared for B. No measured shift was compared for Th.", "limits": "There is no silicon channel, gate metal or fixed charge, and the layer was put at the interface by hand. The potentials have no explicit long-range electrostatics. PET-MAD's energies favour large dipoles more than r²SCAN's do, so it probably exaggerates differences between layers. The slab's free faces can set its gap. The melt's height is fixed by an assumed volume for each oxide, which the added thickness mostly repeats.", "note": "This is one small glass. Its step scatters from glass to glass by 0.6 to 1.2 V, depending on the layer, so only the mean of many is a prediction. A state's shares are as the DFT code divides it among the atoms, and another division would give other shares.", "zero_of_the_shifts": "The blank only adds HfO₂ to HfO₂, which should shift nothing, yet its vacuum step lies 0.26 ± 0.05 V from that of the stack with no layer, for an unknown cause. So the zero of these shifts is unsure by about that much, and those from the blank were mostly more negative than the measured ones.", "threshold_shift_of_all_cells_V": {"mean": -0.376, "standard_error": 0.064, "cells": 128, "mean_from_the_stack_with_no_layer": -0.111}, "r2SCAN": {"vacuum_step_hafnia_less_silica_eV": 1.136, "slab_gap_eV": 3.065, "highest_filled_state_shares": {"O": 0.95, "Si": 0.0, "Hf": 0.05, "Th": 0.0, "B": 0.0}, "lowest_empty_state_shares": {"O": 0.69, "Si": 0.29, "Hf": 0.0, "Th": 0.02, "B": 0.0}, "threshold_shift_V": -1.683, "largest_force_left_eV_per_angstrom": 0.11, "dopants": {"B": {"effective_coordination_number": 2.93, "oxygen_bond_angstrom": 1.372, "share_of_its_oxygens_on_Si": 0.0, "share_of_its_oxygens_on_Hf": 0.67}, "Th": {"effective_coordination_number": 5.45, "oxygen_bond_angstrom": 2.314, "share_of_its_oxygens_on_Si": 0.31, "share_of_its_oxygens_on_Hf": 0.62}}, "Si_O_Si_bridges": 43, "oxygens_on_one_Si": 10, "O_O_bonds": 0}, "structure_from_the_learned_potentials": {"cell_angstrom": [10.5, 10.5, 30.0], "elements": "O O Si Si O O O O O Si O O O Si Si Si O O Si O Si O O Si O Si O Si O O O O O O O Si Si O Si O Si Si Si O O O Si Si O Si O O O O Si O O Si O O O O O O Si O O O O O Si O Hf O O O O Hf Hf Hf O O O O O Hf O Hf O Hf O O O O Hf Hf O O Hf O O O Hf Hf Hf O O O O Hf O O Hf O O Hf Hf O O O O O O O O Hf O Hf O O O O Hf O O O Hf Hf O Hf O O Hf O O O O O Th O O O O B Th Th B O O O O O Th O Th Th O", "tags": "01011100010100111110101100111011011000000010000101000001101110110101001122121222111121212111222212121112122211222112112212211112111212212221121211111111111111111111111", "positions_angstrom": [[4.548, 9.423, 6.532], [9.793, 3.504, 9.747], [1.286, 8.733, 9.141], [0.735, 2.494, 10.024], [3.506, 4.554, 18.588], [4.446, 10.002, 10.132], [8.358, 1.677, 8.703], [8.595, 7.397, 7.996], [8.01, 4.345, 7.808], [4.424, 6.14, 10.562], [7.079, 8.586, 6.043], [0.516, 1.448, 11.211], [4.397, 6.359, 8.919], [4.321, 5.8, 7.423], [4.822, 9.157, 11.482], [3.07, 10.077, 14.098], [8.987, 8.635, 10.376], [5.523, 5.077, 11.192], [9.335, 4.796, 10.939], [0.946, 1.65, 8.685], [9.354, 7.418, 9.423], [2.76, 8.645, 8.454], [5.899, 1.461, 9.926], [5.502, 4.934, 15.063], [8.089, 6.135, 5.816], [7.242, 4.876, 6.463], [6.292, 9.428, 12.117], [4.275, 1.127, 9.83], [3.835, 9.288, 12.781], [6.336, 0.711, 5.561], [4.777, 7.593, 11.122], [2.924, 5.757, 11.102], [6.229, 2.314, 7.6], [7.116, 6.564, 12.725], [2.134, 3.964, 12.974], [0.662, 1.818, 7.074], [0.393, 9.435, 6.467], [3.767, 2.085, 8.534], [6.037, 2.273, 6.002], [2.039, 2.406, 6.498], [8.977, 3.139, 8.272], [6.831, 1.205, 8.6], [1.801, 0.412, 11.465], [0.237, 0.528, 6.168], [6.647, 10.227, 7.98], [4.456, 2.57, 5.862], [3.451, 2.866, 7.117], [4.998, 0.563, 15.493], [1.895, 8.942, 6.025], [1.85, 4.654, 11.572], [9.952, 2.892, 6.989], [6.951, 3.549, 5.491], [3.434, 4.455, 7.399], [9.718, 8.455, 5.873], [8.378, 7.651, 6.408], [3.068, 1.333, 10.922], [1.81, 3.635, 10.283], [3.227, 8.516, 6.88], [1.809, 0.104, 13.025], [0.234, 5.077, 11.668], [4.861, 0.951, 17.089], [3.613, 6.975, 6.552], [6.425, 4.209, 13.774], [1.218, 5.733, 15.492], [6.135, 9.835, 6.482], [8.855, 5.995, 10.039], [0.512, 7.299, 9.318], [8.527, 1.204, 12.788], [0.296, 9.447, 8.08], [5.799, 5.492, 6.857], [6.715, 5.076, 12.362], [1.484, 9.601, 10.519], [1.475, 0.122, 22.98], [5.31, 8.877, 22.5], [8.095, 2.672, 16.755], [0.107, 0.126, 24.452], [4.283, 7.212, 17.153], [9.312, 1.872, 24.08], [1.474, 7.123, 22.978], [9.312, 8.871, 24.082], [2.039, 9.464, 15.271], [7.679, 1.193, 18.591], [9.656, 9.74, 20.03], [0.116, 2.106, 14.813], [5.355, 7.126, 24.458], [8.848, 8.666, 16.343], [8.167, 0.122, 24.508], [2.199, 5.316, 20.098], [2.587, 1.872, 22.696], [5.124, 4.667, 20.177], [9.261, 3.818, 19.926], [5.569, 8.82, 19.118], [0.108, 7.125, 24.453], [8.167, 3.623, 24.507], [4.059, 8.871, 24.083], [6.724, 7.123, 22.984], [4.067, 6.465, 20.249], [0.06, 5.378, 22.495], [8.192, 5.38, 20.361], [7.835, 1.873, 22.696], [9.901, 1.722, 17.981], [1.261, 6.333, 18.575], [3.794, 2.909, 17.467], [1.474, 3.623, 22.979], [2.995, 1.868, 20.437], [8.166, 7.122, 24.509], [5.355, 0.124, 24.457], [7.836, 5.374, 22.695], [4.892, 3.765, 15.969], [5.788, 0.582, 19.16], [7.838, 8.872, 22.696], [5.356, 3.624, 24.459], [4.059, 5.372, 24.085], [6.928, 7.103, 20.948], [4.939, 2.44, 19.25], [4.06, 1.871, 24.085], [7.897, 8.728, 20.21], [1.678, 7.179, 20.919], [0.06, 8.877, 22.496], [5.309, 5.377, 22.501], [4.158, 0.141, 20.377], [0.107, 3.624, 24.451], [2.914, 3.623, 24.507], [2.515, 8.747, 18.98], [9.408, 7.054, 20.188], [6.187, 7.174, 17.689], [3.643, 3.761, 21.058], [6.724, 0.122, 22.985], [6.932, 10.478, 20.77], [6.705, 5.562, 18.876], [1.311, 3.444, 20.71], [2.915, 0.122, 24.507], [0.463, 8.223, 19.592], [0.06, 1.877, 22.494], [2.588, 8.873, 22.692], [1.448, 0.555, 20.857], [9.311, 5.372, 24.081], [6.723, 3.623, 22.984], [5.308, 1.878, 22.501], [1.219, 3.756, 14.741], [8.025, 8.222, 18.262], [2.914, 7.122, 24.506], [3.919, 8.55, 20.329], [2.587, 5.373, 22.694], [8.295, 8.644, 14.214], [9.366, 0.04, 15.9], [6.784, 8.517, 16.253], [6.408, 0.981, 14.879], [0.895, 0.742, 16.541], [9.798, 4.628, 14.865], [3.64, 1.068, 14.628], [2.158, 2.912, 16.239], [6.792, 3.9, 20.924], [10.292, 5.795, 15.418], [8.518, 9.648, 12.336], [9.958, 1.77, 20.294], [8.505, 1.859, 17.738], [6.471, 5.959, 15.915], [4.554, 9.494, 15.13], [9.669, 6.89, 15.864], [4.574, 5.989, 14.257], [0.295, 8.856, 17.531], [8.226, 2.343, 14.624], [2.369, 1.739, 18.509], [2.195, 7.506, 16.84], [5.984, 7.837, 14.275], [8.082, 4.249, 11.784]]}, "structure_after_r2SCAN": {"cell_angstrom": [10.5, 10.5, 30.0], "elements": "O O Si Si O O O O O Si O O O Si Si Si O O Si O Si O O Si O Si O Si O O O O O O O Si Si O Si O Si Si Si O O O Si Si O Si O O O O Si O O Si O O O O O O Si O O O O O Si O Hf O O O O Hf Hf Hf O O O O O Hf O Hf O Hf O O O O Hf Hf O O Hf O O O Hf Hf Hf O O O O Hf O O Hf O O Hf Hf O O O O O O O O Hf O Hf O O O O Hf O O O Hf Hf O Hf O O Hf O O O O O Th O O O O B Th Th B O O O O O Th O Th Th O", "tags": "01011100010100111110101100111011011000000010000101000001101110110101001122121222111121212111222212121112122211222112112212211112111212212221121211111111111111111111111", "positions_angstrom": [[4.548, 9.423, 6.532], [9.81, 3.525, 9.708], [1.286, 8.733, 9.141], [0.763, 2.55, 9.985], [3.372, 4.703, 18.214], [4.466, 10.016, 9.948], [8.358, 1.677, 8.703], [8.595, 7.397, 7.996], [8.01, 4.345, 7.808], [4.446, 6.183, 10.541], [7.079, 8.586, 6.043], [0.562, 1.527, 11.182], [4.397, 6.359, 8.919], [4.321, 5.8, 7.423], [4.86, 9.226, 11.332], [3.113, 10.171, 13.93], [8.999, 8.703, 10.313], [5.538, 5.073, 11.051], [9.362, 4.824, 10.905], [0.946, 1.65, 8.685], [9.353, 7.448, 9.426], [2.76, 8.645, 8.454], [5.907, 1.505, 9.916], [5.431, 5.046, 14.79], [8.089, 6.135, 5.816], [7.242, 4.876, 6.463], [6.318, 9.537, 11.949], [4.294, 1.144, 9.802], [3.76, 9.425, 12.514], [6.336, 0.711, 5.561], [4.838, 7.637, 11.066], [2.926, 5.852, 11.031], [6.229, 2.314, 7.6], [7.175, 6.604, 12.49], [2.237, 3.92, 12.778], [0.662, 1.818, 7.074], [0.393, 9.435, 6.467], [3.767, 2.085, 8.534], [6.037, 2.273, 6.002], [2.039, 2.406, 6.498], [8.977, 3.139, 8.272], [6.831, 1.205, 8.6], [1.819, 0.455, 11.422], [0.237, 0.528, 6.168], [6.647, 10.227, 7.98], [4.456, 2.57, 5.862], [3.451, 2.866, 7.117], [5.027, 0.75, 15.171], [1.895, 8.942, 6.025], [1.908, 4.688, 11.441], [9.952, 2.892, 6.989], [6.951, 3.549, 5.491], [3.434, 4.455, 7.399], [9.718, 8.455, 5.873], [8.378, 7.651, 6.408], [3.117, 1.344, 10.911], [1.845, 3.702, 10.126], [3.227, 8.516, 6.88], [1.744, 0.155, 12.972], [0.283, 5.083, 11.592], [4.86, 1.097, 16.762], [3.613, 6.975, 6.552], [6.403, 4.266, 13.58], [1.231, 5.87, 15.104], [6.135, 9.835, 6.482], [8.871, 6.015, 10.012], [0.512, 7.299, 9.318], [8.468, 1.4, 12.414], [0.296, 9.447, 8.08], [5.799, 5.492, 6.857], [6.733, 5.125, 12.201], [1.468, 9.65, 10.478], [1.398, 0.274, 22.576], [5.232, 9.029, 22.097], [7.972, 2.872, 16.403], [0.029, 0.278, 24.049], [4.234, 7.389, 16.697], [9.235, 2.024, 23.676], [1.397, 7.274, 22.575], [9.235, 9.023, 23.679], [2.118, 9.538, 15.112], [7.577, 1.398, 18.254], [9.539, 9.966, 19.683], [0.03, 2.272, 14.485], [5.278, 7.277, 24.055], [8.813, 8.797, 16.067], [8.089, 0.274, 24.104], [2.117, 5.456, 19.75], [2.51, 2.024, 22.292], [5.056, 4.846, 19.822], [9.194, 3.996, 19.495], [5.466, 8.989, 18.765], [0.03, 7.277, 24.05], [8.089, 3.775, 24.103], [3.982, 9.023, 23.68], [6.646, 7.275, 22.581], [4.003, 6.635, 19.836], [-0.018, 5.53, 22.092], [8.13, 5.539, 19.954], [7.758, 2.025, 22.293], [9.781, 1.861, 17.568], [1.131, 6.469, 18.274], [3.707, 3.047, 17.16], [1.397, 3.775, 22.575], [2.928, 2.015, 20.085], [8.089, 7.274, 24.106], [5.278, 0.276, 24.054], [7.758, 5.526, 22.292], [4.758, 3.898, 15.653], [5.693, 0.727, 18.814], [7.76, 9.024, 22.293], [5.278, 3.776, 24.055], [3.982, 5.524, 23.681], [6.826, 7.246, 20.544], [4.827, 2.585, 18.907], [3.982, 2.023, 23.682], [7.813, 8.896, 19.892], [1.651, 7.369, 20.545], [-0.017, 9.029, 22.092], [5.232, 5.529, 22.098], [4.069, 0.287, 20.029], [0.029, 3.776, 24.048], [2.837, 3.775, 24.103], [2.439, 8.884, 18.612], [9.34, 7.263, 19.875], [6.071, 7.374, 17.412], [3.564, 3.927, 20.676], [6.647, 0.274, 22.582], [6.849, 10.651, 20.406], [6.618, 5.71, 18.496], [1.231, 3.575, 20.322], [2.837, 0.274, 24.104], [0.374, 8.464, 19.324], [-0.018, 2.029, 22.09], [2.511, 9.025, 22.289], [1.363, 0.656, 20.463], [9.234, 5.524, 23.677], [6.646, 3.775, 22.581], [5.231, 2.03, 22.097], [1.176, 3.878, 14.465], [7.964, 8.376, 17.955], [2.836, 7.274, 24.102], [3.798, 8.703, 20.012], [2.51, 5.525, 22.291], [8.26, 8.635, 13.969], [9.34, 0.121, 15.438], [6.739, 8.655, 15.957], [6.417, 1.179, 14.53], [0.827, 0.861, 16.23], [9.751, 4.818, 14.551], [3.63, 1.221, 14.354], [2.056, 3.028, 15.947], [6.732, 4.067, 20.528], [10.305, 5.959, 15.09], [8.596, 9.835, 12.265], [9.877, 1.927, 19.908], [8.383, 2.054, 17.378], [6.401, 6.077, 15.615], [4.61, 9.678, 14.794], [9.752, 7.066, 15.605], [4.575, 6.064, 13.866], [0.201, 9.082, 17.249], [8.206, 2.579, 14.281], [2.293, 1.832, 18.15], [2.084, 7.599, 16.59], [5.979, 7.895, 14.023], [8.101, 4.24, 11.696]]}, "run_times": ["melt and quench of 2 cells with the learned potential PET-MAD, 64 runs (167 atoms): 2,367 to 5,486 s each on 4 vCPUs (AMD EPYC, Intel Xeon).", "r²SCAN relaxation, 128 runs (167 atoms): 151 to 1,305 s each on 16 vCPUs (AMD EPYC, Intel Xeon).", "HSE06 single point, 4 runs (167 atoms): 779 to 1,494 s each on 16 vCPUs (AMD EPYC, Intel Xeon)."]}